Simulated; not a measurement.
{"formula": "CaLaNi8C2", "space_group": "P6/mmm", "property": "plasma frequency and Fermi velocity", "method": {"name": "r²SCAN", "program": "The DFT code and BoltzTraP2 26.3.1", "known_error": "In our tests on 28 metals, its plasma frequencies missed the measured ones by 13% in the median and were mostly too high, most of all in the magnets Fe and FeSn, at 1.7 and 2.6 times the measured."}, "notes": ["BoltzTraP2 interpolated the bands from 296 irreducible k-points. The sums over the Fermi surface are at 300 K, without spin–orbit coupling. The plasma frequency is Drude's, unscreened. All electrons are taken to have one mean free path λ, which isn't calculated. Correlations that make electrons heavier are left out."], "values": {"plasma_frequency_eV": 2.59, "rms_fermi_velocity_1e5_m_per_s": 2.19, "resistivity_times_mean_free_path_1e-16_ohm_m2": 17.7, "lowest_plasma_frequency_eV": 2.23, "highest_plasma_frequency_eV": 3.19, "resistivity_times_mean_free_path_along_best_axis_1e-16_ohm_m2": 11.5, "resistivity_times_mean_free_path_along_worst_axis_1e-16_ohm_m2": 24.2}, "structure": {"cell": {"a": 5.036, "c": 6.709}, "sites": [["Ca", "1a", 0, 0, 0], ["La", "1b", 0, 0, 0.5], ["Ni", "2d", "1/3", "2/3", 0.5], ["Ni", "6i", 0.5, 0, 0.1914], ["C", "2c", "1/3", "2/3", 0]], "relaxed_in": "r²SCAN", "starting_structure": "a calculated one, made by putting other elements into a structure from the Materials Project or the Crystallography Open Database and relaxing it with the learned potential PET-OMat"}, "ground_state": {"method": "r²SCAN", "program": "dft", "energy_above_hull_meV_per_atom": 14, "magnetic_order": "none"}, "notes_on_the_results": {"notes": ["The plasma frequency is 2.23 eV in the ab plane and 3.19 along c, with a root mean square of 2.59. On their own k-mesh, these sums have 0.66 states per eV and atom at the Fermi level.", "The resistivity times λ is 24.2 × 10⁻¹⁶ Ω m² in the ab plane and 11.5 along c, with a harmonic mean of 17.7."]}, "run_times": {"this_property": ["r²SCAN single point with band energies (12 atoms, 384 k-points, bands at 48 k-points): 19 s on 4 vCPUs (AMD EPYC).", "r²SCAN single point with band energies, 4 runs (12 atoms, 384 k-points): from 12 s (bands at 126 k-points) to 21 s (bands at 320 k-points) on 16 vCPUs (AMD EPYC), summing to 72 s.", "BoltzTraP2, band interpolation and Boltzmann transport, 3 runs (12 atoms, 7 bands): from 3 s (296 irreducible k-points) to 4 s (126 irreducible k-points) on 4 vCPUs (AMD EPYC), summing to 11 s.", "Together these used 21 vCPU-minutes."]}}